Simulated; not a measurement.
{"formula": "K2Be2Si6O15", "space_group": "Cmc2_1", "property": "Pockels effect", "method": {"name": "r²SCAN perturbation theory for χ⁽²⁾, the Raman tensors, the Born charges and the vibrations at Γ, in a clamped cell at 0 K and at low optical frequency", "program": "The DFT code, with our own scripts for combining those by Veithen, Gonze and Ghosez's formula", "known_error": "In our tests on ten bulk crystals with gaps over 1.5 eV in r²SCAN, a main entry was typically 16% from the measured one and 0.6 to 1.3 times it, but three or four times off against films of AlN and GaN, and other entries were rougher."}, "notes": ["r is in Voigt's notation, with x, y and z along a, b and c. Symmetry gives the entries that aren't listed, and all change sign in the inverted crystal.", "Each largest value is over all polarisations of the light and directions of the field. The field's sense, which isn't given, is the one that makes r positive, and its parts' signs follow that.", "A field E changes the refractive index n by −n³rE/2.", "The remaining notes are on the crystal's structure and ground state.", "The gap in r²SCAN is typically 20 to 30% too narrow, by our tests."], "structure": {"cell": {"a": 7.474, "b": 15.52, "c": 11.454}, "sites": [["K", "4a", 0, 0.0966, 0], ["K", "4a", 0, 0.2423, 0.2774], ["Be", "8b", 0.1532, 0.382, 0.6431], ["Si", "4a", 0, 0.3511, 0.8813], ["Si", "4a", 0, 0.4526, 0.419], ["Si", "8b", 0.2065, 0.0558, 0.7256], ["Si", "8b", 0.2112, 0.2111, 0.5495], ["O", "4a", 0, 0.0746, 0.7657], ["O", "4a", 0, 0.2037, 0.5131], ["O", "4a", 0, 0.3567, 0.7421], ["O", "4a", 0, 0.4025, 0.5406], ["O", "4a", 0, 0.4452, 0.9406], ["O", "8b", 0.1777, 0.425, 0.3449], ["O", "8b", 0.18, 0.3012, 0.9259], ["O", "8b", 0.2276, 0.0378, 0.174], ["O", "8b", 0.2325, 0.2001, 0.1073], ["O", "8b", 0.2359, 0.3681, 0.1353]], "relaxed_in": "r²SCAN", "starting_structure": "a measured one from the Crystallography Open Database"}, "values": {"largest_r_pm_per_V": 0.2, "largest_n3r_pm_per_V": 0.71, "largest_n3r_over_the_permittivity_along_the_field_pm_per_V": 0.15, "of_the_largest_r": {"light_polarised": "along b", "field": "along c", "electrons_part_pm_per_V": 0.09, "ions_part_pm_per_V": 0.11, "clamped_permittivity_along_the_field": 4.72}, "r_pm_per_V": {"r23": -0.2, "r51": 0.07, "r13": 0.06, "r42": 0.06, "r33": 0.03}, "electrons_parts_pm_per_V": {"r23": -0.09, "r51": 0.01, "r13": 0.01, "r42": -0.09, "r33": -0.01}, "ions_parts_pm_per_V": {"r23": -0.11, "r51": 0.06, "r13": 0.05, "r42": 0.15, "r33": 0.04}, "refractive_indices_for_light_polarised": {"along a": 1.531, "along b": 1.526, "along c": 1.528}}, "ground_state": {"method": "r²SCAN", "program": "dft", "energy_above_hull_meV_per_atom": 0, "magnetic_order": "none"}, "notes_on_the_results": {"notes": ["The electrons' response keeps r²SCAN's own gap, which is about 5.5 eV on its k-mesh, though a mesh can miss the band edges. The cell is clamped, as above its acoustic resonances, so the part that a piezoelectric strain adds is left out.", "An assumed error of 0.06 eV/Å² in the force constants could change the largest r by about 0.03 pm/V.", "The product n³r is largest for about the same light and field as r.", "The ratio of n³r to the clamped permittivity along the field is largest for about the same light and field as r."]}, "run_times": {"this_property": ["r²SCAN DFPT Raman tensors and χ⁽²⁾ with their ground state (50 atoms, 6 k-points, 24-point k-mesh for the density and further k-points of its own for the field's response): 3.6 min on 16 vCPUs (Intel Xeon).", "r²SCAN DFPT Γ-point phonons, permittivity and Born charges with their ground state (50 atoms, 18 k-points, further k-points of its own for the field's response): 8.2 min on 16 vCPUs (Intel Xeon).", "Together these used 3.1 vCPU-hours."]}}